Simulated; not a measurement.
{"formula": "Rb3Ta2AsS11", "space_group": "Cc", "property": "the gap and the moments in a hybrid functional", "method": {"name": "a hybrid functional, starting from the crystal as relaxed in r²SCAN+rVV10", "program": "dft", "settings": {"hybrid": "PBE0"}, "run_in": "PBE0", "as_run": ["The DFT code calculated the crystal as relaxed in r²SCAN+rVV10, with no atom moved, in PBE0, which has 25% exact exchange at every range, with the rest of exchange and correlation from PBE."], "in_general": "Bands and any moments are made self-consistent in the hybrid from the ground state's magnetic order, with atoms held and without spin–orbit coupling. The less a crystal screens, the more exact exchange it needs. In our tests against 125 nonmagnetic solids' measured gaps, HSE06 was mostly nearer where PBE0 gave under 5 eV, which averaged 0.5 too wide. PBE0 was nearer above. Beyond 6.5 eV both fell short. The DFT code gives the levels and the moments, and our own scripts find the band edges among them."}, "notes": ["The DFT code calculated the crystal as relaxed in r²SCAN+rVV10, with no atom moved, in PBE0, which has 25% exact exchange at every range, with the rest of exchange and correlation from PBE."], "values": {"band_gap_by_PBE0_in_eV": 3.49}, "structure": {"cell": {"a": 14.492, "b": 12.793, "c": 9.602, "beta": 99.45}, "sites": [["Rb", "4a", 0, 0.0655, 0], ["Rb", "4a", 0.1175, 0.4188, 0.7573], ["Rb", "4a", 0.2478, 0.0782, 0.6701], ["Ta", "4a", 0.1998, 0.2303, 0.2773], ["Ta", "4a", 0.3851, 0.2928, 0.091], ["As", "4a", 0.4656, 0.1568, 0.8296], ["S", "4a", 0.0317, 0.1672, 0.681], ["S", "4a", 0.0959, 0.3047, 0.074], ["S", "4a", 0.1177, 0.3424, 0.4293], ["S", "4a", 0.1328, 0.0826, 0.3308], ["S", "4a", 0.202, 0.2085, 0.0217], ["S", "4a", 0.2986, 0.4566, 0.0359], ["S", "4a", 0.3052, 0.4057, 0.2415], ["S", "4a", 0.332, 0.2509, 0.473], ["S", "4a", 0.3658, 0.1673, 0.3024], ["S", "4a", 0.3997, 0.3151, 0.8379], ["S", "4a", 0.4012, 0.1032, 0.0196]], "relaxed_in": "r²SCAN+rVV10", "starting_structure": "a measured one from the Crystallography Open Database"}, "notes_on_the_results": {"notes": ["Band gap (PBE0): 3.49 eV, indirect, from Γ to a point near k = (0.85, 0, −0.58). The least direct gap is 3.57 eV, at a point near k = (0.71, 0.02, 0.39). r²SCAN+rVV10's own gap is 2.10 eV, and its least direct gap is 2.18 eV. Here k is in the reciprocal axes of the conventional cell."]}, "run_times": {"this_calculation": ["PBE0 single point with band energies (34 atoms, 12 k-points, bands at 5 k-points): 67 s on 32 vCPUs (AMD EPYC)."]}}